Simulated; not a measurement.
{"formula": "Fe2GeS4", "space_group": "Pnma", "property": "infrared spectrum", "method": {"name": "r²SCAN, from the harmonic vibrations at Γ and the Born charges, with those charges from Berry phases, and with the electronic permittivity in HSE06", "program": "dft", "known_error": "In our tests of r²SCAN on 200 measured infrared and Raman lines of 41 crystals, half of the frequencies were within 1.6% and nine in ten within 7%, soft ones worst, but no intensity was compared with a measurement; none of those tests was on a magnet."}, "notes": ["In our tests HSE06's electronic permittivity was 5% below the measured one in MnO, and 7 to 25% below PBEsol+U's in four oxides.", "By symmetry, the optical modes are 11Ag + 7B1g + 11B2g + 7B3g, seen in Raman spectra alone; 13B1u + 9B2u + 13B3u, seen in infrared spectra alone; and 10Au, seen in neither.", "Only a few kinds of bond are examined in naming a mode's motion, so it may also stretch others.", "The lines are at their harmonic, transverse frequencies. Stability away from Γ wasn't calculated. Intensities are areas, averaged over directions and for a mole of the formula as it's written. A relative one has the largest as 100, and is null where symmetry forbids the line. Brackets give the direction of the field that is absorbed. Only the main shares of the kinetic energy are given.", "The remaining notes are on the crystal's structure and ground state.", "A real form can lie above another if it is made at high pressure or temperature. DFT can also misrank two forms, as r²SCAN puts rutile above anatase, and hcp Co above bcc.", "r²SCAN's large moments can open a gap in a chalcogenide or pnictide of Fe, Co or Ni that is really a metal, as FeSe is, though a real gap may also be over twice as wide.", "r²SCAN can choose the wrong magnetic order, or give one to a crystal that really has none."], "caution": "Some of these results are doubtful; see the notes after them.", "structure": {"cell": {"a": 12.36, "b": 7.164, "c": 5.915}, "sites": [["Fe", "4a", 0, 0, 0], ["Fe", "4c", 0.2274, 0.25, 0.4912], ["Ge", "4c", 0.4119, 0.25, 0.9199], ["S", "4c", 0.0756, 0.25, 0.7444], ["S", "4c", 0.4072, 0.25, 0.2948], ["S", "8d", 0.1664, 0.5061, 0.2498]], "relaxed_in": "r²SCAN", "starting_structure": "a measured one from the Crystallography Open Database"}, "values": {"infrared_active_lines": 35, "strongest_line_cm-1": 371, "its_intensity_km_per_mol": 300, "total_intensity_km_per_mol": 2110, "highest_polar_longitudinal_frequency_cm-1": 430, "lines": [{"frequency_cm-1": 53, "symmetry": "Au", "relative_intensity": null, "raman_active": false, "kinetic_energy": "Fe 39%, S 33%, Ge 28%"}, {"frequency_cm-1": 61, "symmetry": "B3g", "relative_intensity": null, "raman_active": true, "kinetic_energy": "Fe 51%, S 32%, Ge 17%"}, {"frequency_cm-1": 62, "symmetry": "B3u (∥ a)", "relative_intensity": 0, "raman_active": false, "kinetic_energy": "Fe 40%, S 35%, Ge 25%"}, {"frequency_cm-1": 83, "symmetry": "Ag", "relative_intensity": null, "raman_active": true, "kinetic_energy": "Fe 54%, S 31%, Ge 15%"}, {"frequency_cm-1": 83, "symmetry": "B1g", "relative_intensity": null, "raman_active": true, "kinetic_energy": "Ge 38%, Fe 33%, S 30%"}, {"frequency_cm-1": 91, "symmetry": "Au", "relative_intensity": null, "raman_active": false, "kinetic_energy": "Fe 79%, S 21%"}, {"frequency_cm-1": 96, "symmetry": "B2u (∥ b)", "relative_intensity": 2, "raman_active": false, "kinetic_energy": "Fe 79%, S 18%"}, {"frequency_cm-1": 102, "symmetry": "B2g", "relative_intensity": null, "raman_active": true, "kinetic_energy": "Ge 46%, Fe 32%, S 23%"}, {"frequency_cm-1": 102, "symmetry": "B2u (∥ b)", "relative_intensity": 1, "raman_active": false, "kinetic_energy": "Fe 89%"}, {"frequency_cm-1": 104, "symmetry": "Ag", "relative_intensity": null, "raman_active": true, "kinetic_energy": "Ge 49%, S 26%, Fe 25%"}, {"frequency_cm-1": 104, "symmetry": "B1u (∥ c)", "relative_intensity": 0, "raman_active": false, "kinetic_energy": "Fe 57%, Ge 24%, S 20%"}, {"frequency_cm-1": 104, "symmetry": "Au", "relative_intensity": null, "raman_active": false, "kinetic_energy": "Fe 61%, S 20%, Ge 19%"}, {"frequency_cm-1": 114, "symmetry": "B1u (∥ c)", "relative_intensity": 1, "raman_active": false, "kinetic_energy": "Fe 82%"}, {"frequency_cm-1": 115, "symmetry": "Au", "relative_intensity": null, "raman_active": false, "kinetic_energy": "Fe 90%"}, {"frequency_cm-1": 117, "symmetry": "B2u (∥ b)", "relative_intensity": 5, "raman_active": false, "kinetic_energy": "Fe 75%"}, {"frequency_cm-1": 118, "symmetry": "B3u (∥ a)", "relative_intensity": 3, "raman_active": false, "kinetic_energy": "Fe 72%, Ge 19%"}, {"frequency_cm-1": 119, "symmetry": "B2g", "relative_intensity": null, "raman_active": true, "kinetic_energy": "Ge 37%, S 33%, Fe 30%"}, {"frequency_cm-1": 121, "symmetry": "B1u (∥ c)", "relative_intensity": 0, "raman_active": false, "kinetic_energy": "Fe 78%, S 17%"}, {"frequency_cm-1": 123, "symmetry": "Ag", "relative_intensity": null, "raman_active": true, "kinetic_energy": "Fe 49%, S 29%, Ge 23%"}, {"frequency_cm-1": 126, "symmetry": "B3u (∥ a)", "relative_intensity": 2, "raman_active": false, "kinetic_energy": "Fe 65%, Ge 26%"}, {"frequency_cm-1": 127, "symmetry": "B1u (∥ c)", "relative_intensity": 0, "raman_active": false, "kinetic_energy": "Fe 41%, Ge 40%, S 19%"}, {"frequency_cm-1": 129, "symmetry": "B3g", "relative_intensity": null, "raman_active": true, "kinetic_energy": "Ge 48%, S 38%"}, {"frequency_cm-1": 139, "symmetry": "B3g", "relative_intensity": null, "raman_active": true, "kinetic_energy": "S 67%, Fe 31%"}, {"frequency_cm-1": 142, "symmetry": "B1g", "relative_intensity": null, "raman_active": true, "kinetic_energy": "S 55%, Fe 24%, Ge 21%"}, {"frequency_cm-1": 143, "symmetry": "B2g", "relative_intensity": null, "raman_active": true, "kinetic_energy": "S 48%, Ge 34%, Fe 18%"}, {"frequency_cm-1": 151, "symmetry": "Ag", "relative_intensity": null, "raman_active": true, "kinetic_energy": "Fe 35%, S 33%, Ge 32%"}, {"frequency_cm-1": 152, "symmetry": "B2g", "relative_intensity": null, "raman_active": true, "kinetic_energy": "Fe 80%, S 16%"}, {"frequency_cm-1": 154, "symmetry": "B1g", "relative_intensity": null, "raman_active": true, "kinetic_energy": "S 63%, Fe 36%"}, {"frequency_cm-1": 160, "symmetry": "B2u (∥ b)", "relative_intensity": 14, "raman_active": false, "kinetic_energy": "Fe 68%, Ge 21%"}, {"frequency_cm-1": 168, "symmetry": "Au", "relative_intensity": null, "raman_active": false, "kinetic_energy": "S 87%"}, {"frequency_cm-1": 169, "symmetry": "B3u (∥ a)", "relative_intensity": 29, "raman_active": false, "kinetic_energy": "Fe 82%"}, {"frequency_cm-1": 171, "symmetry": "B3g", "relative_intensity": null, "raman_active": true, "kinetic_energy": "S 100%"}, {"frequency_cm-1": 173, "symmetry": "B3u (∥ a)", "relative_intensity": 0, "raman_active": false, "kinetic_energy": "Fe 68%, S 21%"}, {"frequency_cm-1": 173, "symmetry": "B2u (∥ b)", "relative_intensity": 13, "raman_active": false, "kinetic_energy": "S 89%"}, {"frequency_cm-1": 180, "symmetry": "B1g", "relative_intensity": null, "raman_active": true, "kinetic_energy": "S 92%"}, {"frequency_cm-1": 181, "symmetry": "B2g", "relative_intensity": null, "raman_active": true, "kinetic_energy": "S 87%"}, {"frequency_cm-1": 182, "symmetry": "Au", "relative_intensity": null, "raman_active": false, "kinetic_energy": "Fe 77%"}, {"frequency_cm-1": 184, "symmetry": "B1u (∥ c)", "relative_intensity": 16, "raman_active": false, "kinetic_energy": "Fe 71%, Ge 15%"}, {"frequency_cm-1": 185, "symmetry": "Ag", "relative_intensity": null, "raman_active": true, "kinetic_energy": "S 81%"}, {"frequency_cm-1": 192, "symmetry": "B1u (∥ c)", "relative_intensity": 0, "raman_active": false, "kinetic_energy": "Fe 58%, S 30%"}, {"frequency_cm-1": 195, "symmetry": "B2u (∥ b)", "relative_intensity": 84, "raman_active": false, "kinetic_energy": "S 75%, Fe 20%"}, {"frequency_cm-1": 199, "symmetry": "B3u (∥ a)", "relative_intensity": 3, "raman_active": false, "kinetic_energy": "Fe 46%, S 46%"}, {"frequency_cm-1": 200, "symmetry": "Au", "relative_intensity": null, "raman_active": false, "kinetic_energy": "S 82%"}, {"frequency_cm-1": 205, "symmetry": "B3u (∥ a)", "relative_intensity": 44, "raman_active": false, "kinetic_energy": "S 51%, Fe 42%"}, {"frequency_cm-1": 212, "symmetry": "B1u (∥ c)", "relative_intensity": 6, "raman_active": false, "kinetic_energy": "S 77%, Fe 23%"}, {"frequency_cm-1": 224, "symmetry": "B1g", "relative_intensity": null, "raman_active": true, "kinetic_energy": "S 94%"}, {"frequency_cm-1": 229, "symmetry": "Ag", "relative_intensity": null, "raman_active": true, "kinetic_energy": "S 80%, Fe 15%"}, {"frequency_cm-1": 230, "symmetry": "Au", "relative_intensity": null, "raman_active": false, "kinetic_energy": "S 82%, Fe 15%"}, {"frequency_cm-1": 234, "symmetry": "B2g", "relative_intensity": null, "raman_active": true, "kinetic_energy": "S 86%"}, {"frequency_cm-1": 243, "symmetry": "Ag", "relative_intensity": null, "raman_active": true, "kinetic_energy": "S 91%"}, {"frequency_cm-1": 243, "symmetry": "B3g", "relative_intensity": null, "raman_active": true, "kinetic_energy": "S 96%"}, {"frequency_cm-1": 247, "symmetry": "B1u (∥ c)", "relative_intensity": 45, "raman_active": false, "kinetic_energy": "S 76%, Fe 23%"}, {"frequency_cm-1": 250, "symmetry": "B2u (∥ b)", "relative_intensity": 5, "raman_active": false, "kinetic_energy": "S 91%"}, {"frequency_cm-1": 251, "symmetry": "B3u (∥ a)", "relative_intensity": 37, "raman_active": false, "kinetic_energy": "S 75%, Fe 23%"}, {"frequency_cm-1": 256, "symmetry": "B2g", "relative_intensity": null, "raman_active": true, "kinetic_energy": "S 79%, Fe 17%"}, {"frequency_cm-1": 262, "symmetry": "B1g", "relative_intensity": null, "raman_active": true, "kinetic_energy": "S 97%"}, {"frequency_cm-1": 265, "symmetry": "B1u (∥ c)", "relative_intensity": 49, "raman_active": false, "kinetic_energy": "S 69%, Fe 16%"}, {"frequency_cm-1": 267, "symmetry": "Au", "relative_intensity": null, "raman_active": false, "kinetic_energy": "S 85%, Fe 15%"}, {"frequency_cm-1": 267, "symmetry": "B3g", "relative_intensity": null, "raman_active": true, "kinetic_energy": "S 96%"}, {"frequency_cm-1": 268, "symmetry": "B2u (∥ b)", "relative_intensity": 22, "raman_active": false, "kinetic_energy": "S 83%, Fe 16%"}, {"frequency_cm-1": 269, "symmetry": "B1u (∥ c)", "relative_intensity": 57, "raman_active": false, "kinetic_energy": "S 83%"}, {"frequency_cm-1": 273, "symmetry": "B3u (∥ a)", "relative_intensity": 2, "raman_active": false, "kinetic_energy": "S 93%"}, {"frequency_cm-1": 277, "symmetry": "B3u (∥ a)", "relative_intensity": 1, "raman_active": false, "kinetic_energy": "S 62%, Ge 22%, Fe 17%"}, {"frequency_cm-1": 282, "symmetry": "Ag", "relative_intensity": null, "raman_active": true, "kinetic_energy": "S 81%, Ge 17%"}, {"frequency_cm-1": 289, "symmetry": "B2g", "relative_intensity": null, "raman_active": true, "kinetic_energy": "S 83%, Ge 15%"}, {"frequency_cm-1": 338, "symmetry": "B1u (∥ c)", "relative_intensity": 29, "raman_active": false, "kinetic_energy": "S 98%", "motion": "stretches Ge–S"}, {"frequency_cm-1": 342, "symmetry": "Ag", "relative_intensity": null, "raman_active": true, "kinetic_energy": "S 100%", "motion": "stretches Ge–S"}, {"frequency_cm-1": 343, "symmetry": "B3u (∥ a)", "relative_intensity": 0, "raman_active": false, "kinetic_energy": "S 97%", "motion": "stretches Ge–S"}, {"frequency_cm-1": 344, "symmetry": "B2g", "relative_intensity": null, "raman_active": true, "kinetic_energy": "S 99%", "motion": "stretches Ge–S"}, {"frequency_cm-1": 364, "symmetry": "B3g", "relative_intensity": null, "raman_active": true, "kinetic_energy": "S 71%, Ge 29%", "motion": "stretches Ge–S"}, {"frequency_cm-1": 365, "symmetry": "B1g", "relative_intensity": null, "raman_active": true, "kinetic_energy": "S 69%, Ge 31%", "motion": "stretches Ge–S"}, {"frequency_cm-1": 368, "symmetry": "Ag", "relative_intensity": null, "raman_active": true, "kinetic_energy": "S 73%, Ge 27%", "motion": "stretches Ge–S"}, {"frequency_cm-1": 371, "symmetry": "B2u (∥ b)", "relative_intensity": 100, "raman_active": false, "kinetic_energy": "S 72%, Ge 28%", "motion": "stretches Ge–S"}, {"frequency_cm-1": 371, "symmetry": "B2g", "relative_intensity": null, "raman_active": true, "kinetic_energy": "S 73%, Ge 27%", "motion": "stretches Ge–S"}, {"frequency_cm-1": 377, "symmetry": "Au", "relative_intensity": null, "raman_active": false, "kinetic_energy": "S 70%, Ge 29%", "motion": "stretches Ge–S"}, {"frequency_cm-1": 383, "symmetry": "B3u (∥ a)", "relative_intensity": 60, "raman_active": false, "kinetic_energy": "S 73%, Ge 26%", "motion": "stretches Ge–S"}, {"frequency_cm-1": 394, "symmetry": "B1u (∥ c)", "relative_intensity": 1, "raman_active": false, "kinetic_energy": "S 71%, Ge 27%", "motion": "stretches Ge–S"}, {"frequency_cm-1": 409, "symmetry": "B2g", "relative_intensity": null, "raman_active": true, "kinetic_energy": "S 75%, Ge 25%", "motion": "stretches Ge–S"}, {"frequency_cm-1": 409, "symmetry": "B3u (∥ a)", "relative_intensity": 0, "raman_active": false, "kinetic_energy": "S 73%, Ge 27%", "motion": "stretches Ge–S"}, {"frequency_cm-1": 411, "symmetry": "Ag", "relative_intensity": null, "raman_active": true, "kinetic_energy": "S 76%, Ge 24%", "motion": "stretches Ge–S"}, {"frequency_cm-1": 412, "symmetry": "B1u (∥ c)", "relative_intensity": 69, "raman_active": false, "kinetic_energy": "S 75%, Ge 25%", "motion": "stretches Ge–S"}]}, "ground_state": {"method": "r²SCAN", "program": "dft", "energy_above_hull_meV_per_atom": 42, "magnetic_order": "antiferromagnetic"}, "notes_on_the_results": {"notes": ["The second strongest line, at 195 cm⁻¹, is 84% as strong as the strongest, so a small error could make them change places.", "The Born charges, as means over directions and each element's atoms, are 2.18 for Fe, 2.86 for Ge and −1.80 for S. A line's dipole needn't follow from the mean Born charges, since their principal values run from 1.60 to 2.68 for Fe, from 2.13 to 3.65 for Ge and from −2.54 to −1.30 for S.", "The remaining notes are on the crystal's structure and ground state.", "The crystal lies 42 meV per atom above another structure of this formula, one from our own calculations in space group P-42m."]}, "run_times": {"this_property": ["r²SCAN finite-difference Γ-point phonons with their ground state (28 atoms, 80 k-points, spin-polarised): 68 min on 16 vCPUs (AMD EPYC).", "r²SCAN single point with Berry-phase polarisation, 26 runs (28 atoms, 126 k-points, spin-polarised): 76 s to 6.3 min each on 16 vCPUs (AMD EPYC), summing to 97 min.", "HSE06 single point (28 atoms, 18 k-points, spin-polarised): 2.3 min on 16 vCPUs (AMD EPYC).", "HSE06 DFPT permittivity and Born charges with their ground state (28 atoms, 18 k-points, further k-points of its own for the field's response, spin-polarised): 51 min on 32 vCPUs (AMD EPYC).", "Together these used 72 vCPU-hours."]}}